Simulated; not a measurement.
{"formula": "BaSn2O3", "space_group": "Imma", "property": "relaxed structure and formation energy", "method": {"name": "r²SCAN", "program": "dft", "known_error": "On oxides and halides in our tests, it missed measured formation enthalpies by 0.07 eV per atom and volumes by 1% on average. Its competing phases and elements may have used any of our builds. Put on one zero, their energies agreed within 0.13 meV per atom in nine of ten, but about one magnetic run in fifty ended in another state."}, "notes": ["A learned potential took the relaxation's first steps, and DFT finished it. No distortion of lower symmetry was looked for, except any that an order of spins or orbitals brings, so the crystal may be unstable against one.", "The values with spin–orbit coupling rest on a further run, with no atom moved. All the others leave it out.", "The hull is built from a list of measured and predicted phases of these elements, in the same method. Most of those were relaxed by a learned potential and then loosely by DFT, which in a few left the potential's cell as it was.", "A label such as O1 counts that element's sites, in the structure's order.", "The formation energy is relative to bcc Ba, grey Sn and O₂ molecules."], "structure": {"cell": {"a": 6.203, "b": 8.119, "c": 10.253}, "sites": [["Ba", "4e", 0, 0.25, 0.0459], ["Sn", "8h", 0, 0.0013, 0.6543], ["O", "4e", 0, 0.25, 0.3143], ["O", "8f", 0.2789, 0, 0]], "relaxed_in": "r²SCAN", "before_relaxation": {"source": "a calculated one from the Open Quantum Materials Database", "space_group": "Imma", "cell": {"a": 6.183, "b": 8.031, "c": 10.493}, "sites": [["Ba", "4e", 0, 0.25, 0.0568], ["Sn", "8h", 0, 0.0073, 0.6523], ["O", "4e", 0, 0.25, 0.314], ["O", "8f", 0.2749, 0, 0]]}}, "values": {"formation_energy_eV_per_atom": -1.955, "energy_above_hull_meV_per_atom": 98, "cohesive_energy_eV_per_atom": 4.8, "band_gap_eV": 0.93, "gap_is_direct": false, "least_direct_gap_eV": 1.11, "density_g_per_cm3": 5.44, "volume_Å3_per_atom": 21.52, "magnetic_order": "none", "formation_energy_with_spin_orbit_eV_per_atom": -1.948, "band_gap_with_spin_orbit_eV": 0.93, "least_direct_gap_with_spin_orbit_eV": 1.11, "dimensions_of_bonding": 3, "is_polar": false, "nearest_neighbours_Å": {"Sn–O": 2.07, "Ba–O": 2.71}, "neighbours": {"Ba": "5 O (4 at 2.71 and 1 at 2.75 Å) [BaO₅ square pyramid; 2 more O at 3.42 Å]", "Sn": "3 O (1 at 2.07 and 2 at 2.09 Å) [SnO₃ trigonal pyramid]", "O1": "2 Sn at 2.07 Å (162° apart) and 1 Ba at 2.75 Å", "O2": "2 Sn at 2.09 Å (98° apart) and 2 Ba at 2.71 Å"}, "shortest_distances_of_other_pairs_Å": {"Sn–Sn": 3.16, "Ba–Sn": 3.69}, "lowest_mixture_of_other_formulas": [{"formula": "BaSnO3", "space_group": "Pm-3m", "share_of_atoms": 0.833, "formation_energy_eV_per_atom": -2.463, "structure_is_from": "the Materials Project"}, {"formula": "Sn", "share_of_atoms": 0.167}], "energy_above_that_mixture_meV_per_atom": 98}, "notes_on_the_results": {"notes": ["Through its 5 O, Ba shares edges with 2 Ba, and corners with 10 Sn. Through its 3 O, Sn shares an edge with 1 Sn, and corners with 5 Ba and 1 Sn (Sn–O–Sn 162°).", "Another structure of this formula, one from OQMD in space group C2/c, lies 15 meV per atom below the crystal. That structure has a formation energy of −1.969 eV per atom and 20.9 Å³ per atom, and is listed with 12 atoms in its primitive cell. On its own mesh of k-points, that structure's gap is 1.4 eV in r²SCAN.", "No moments survive from a start with parallel spins.", "The band gap is indirect, from a point near k = (0, 0, 0.42) to Γ. At their nearest, the two edges' k-points lie 0.26 Å⁻¹ apart. The least direct gap lies at Γ. Here k is in the reciprocal axes of the conventional cell.", "At its size, the gap in r²SCAN is typically 20 to 40% too narrow, by our tests, and can be under half the real one."]}, "run_times": {"relaxation_and_ground_state": ["The learned potential PET-MAD, first guess at the structure, which DFT may not use (12 atoms): 17 s on 4 vCPUs (AMD EPYC).", "r²SCAN single point, 3 runs (12 atoms): from 9 s (45 k-points) to 13 s (144 k-points) on 4 vCPUs (AMD EPYC), summing to 34 s.", "r²SCAN relaxation (12 atoms, 75 k-points, 5 steps): 11 s on 16 vCPUs (AMD EPYC).", "r²SCAN single point with band energies (12 atoms, 96 k-points, bands at 102 k-points): 17 s on 16 vCPUs (AMD EPYC).", "r²SCAN single point with band energies (12 atoms, 96 k-points, bands at 11 k-points): 12 s on 4 vCPUs (AMD EPYC).", "r²SCAN+SOC single point with band energies (12 atoms, 45 k-points, bands at 12 k-points): 10 s on 16 vCPUs (AMD EPYC).", "Together these used 14 vCPU-minutes."]}}